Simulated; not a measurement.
{"formula": "C9H10BrIO", "space_group": "P-1", "property": "Bader charges", "method": {"name": "r²SCAN+rVV10, with Bader's analysis of the density", "program": "our DFT code", "known_error": "In our tests on over 100 crystals, our DFT code's and VASP's mean charges of an element differed by 0.01 e in the median, and by about 0.3 e at most, in perchlorates, where our DFT code's match a calculation with all the electrons."}, "notes": ["Sites are numbered by element in the order of the structure's list, and are given only where an element's atoms differ by 0.05 e or more.", "A Bader charge is not an oxidation state: in a salt it's usually smaller, and in an alloy it also counts how the atoms share the space.", "Our own script averages the atoms' charges, and gives any maximum of the density on a bond between two like atoms of a non-metal or metalloid to those atoms.", "The values leave out spin–orbit coupling.", "The remaining notes are on the crystal's structure and ground state.", "In a crystal of molecules, the gap in r²SCAN+rVV10 was typically 35 to 45% narrower than by G₀W₀ in our tests."], "structure": {"cell": {"a": 7.931, "b": 8.353, "c": 8.993, "alpha": 106.12, "beta": 90.26, "gamma": 116.7}, "sites": [["C", "2i", 0.0102, 0.3094, 0.3586], ["C", "2i", -0.0077, 0.6365, 0.7741], ["C", "2i", 0.1044, 0.3192, 0.1054], ["C", "2i", 0.1092, 0.212, 0.3731], ["C", "2i", 0.2002, 0.2211, 0.1234], ["C", "2i", 0.2079, 0.1669, 0.2547], ["C", "2i", 0.2411, 0.9151, 0.3379], ["C", "2i", 0.3323, 0.0749, 0.2669], ["C", "2i", 0.473, 0.7753, 0.638], ["H", "2i", 0.0666, 0.658, 0.5483], ["H", "2i", 0.0714, 0.5621, 0.7857], ["H", "2i", 0.1042, 0.3596, 0.0009], ["H", "2i", 0.1122, 0.1728, 0.4779], ["H", "2i", 0.0973, 0.8136, 0.2764], ["H", "2i", 0.234, 0.9715, 0.4615], ["H", "2i", 0.3286, 0.8434, 0.3299], ["H", "2i", 0.3843, 0.8426, 0.6306], ["H", "2i", 0.4019, 0.666, 0.6935], ["H", "2i", 0.5116, 0.2919, 0.4804], ["O", "2i", 0.354, -0.0097, 0.1111], ["I", "2i", 0.3634, 0.1422, 0.9615], ["Br", "2i", 0.3275, 0.3337, 0.7754]], "relaxed_in": "r²SCAN+rVV10", "starting_structure": "a measured one from the Crystallography Open Database"}, "values": {"mean_charges_e": {"C": 0.01, "H": 0.04, "O": -1.07, "I": 1.04, "Br": -0.5}, "charges_of_unlike_sites_e": {"C1": -0.03, "C2": -0.02, "C3": 0.02, "C4": -0.02, "C5": -0.32, "C6": 0.0, "C7": -0.03, "C8": 0.54, "C9": -0.04, "H1": 0.06, "H2": 0.06, "H3": 0.09, "H4": 0.08, "H5": 0.03, "H6": 0.02, "H7": 0.02, "H8": 0.01, "H9": 0.02, "H10": 0.04}, "mean_basin_volumes_Å3": {"C": 10.4, "H": 6.9, "O": 14.1, "I": 30.2, "Br": 39.9}}, "ground_state": {"method": "r²SCAN+rVV10", "program": "our DFT code", "energy_above_hull_meV_per_atom": 214, "magnetic_order": "none"}, "notes_on_the_results": {"notes": ["The basins leave out 2% of the cell, where the density is under 0.001 electrons per bohr³."]}, "run_times": {"this_property": ["Our DFT code, r²SCAN+rVV10 single point with Bader charges (44 atoms, 80 k-points): 31 s on 16 vCPUs (AMD EPYC)."]}}